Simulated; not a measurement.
{"formula": "Li2SO4·H2O", "space_group": "P2_1", "property": "the gap and the moments in a hybrid functional", "method": {"name": "a hybrid functional, starting from the crystal as relaxed in r²SCAN", "program": "dft", "settings": {"hybrid": "PBE0"}, "run_in": "PBE0", "as_run": ["The DFT code calculated the crystal as relaxed in r²SCAN, with no atom moved, in PBE0, which has 25% exact exchange at every range, with the rest of exchange and correlation from PBE."], "in_general": "Bands and any moments are made self-consistent in the hybrid from the ground state's magnetic order, with atoms held and without spin–orbit coupling. The less a crystal screens, the more exact exchange it needs. In our tests against 125 nonmagnetic solids' measured gaps, HSE06 was mostly nearer where PBE0 gave under 5 eV, which averaged 0.5 too wide. PBE0 was nearer above. Beyond 6.5 eV both fell short. The DFT code gives the levels and the moments, and our own scripts find the band edges among them."}, "notes": ["The DFT code calculated the crystal as relaxed in r²SCAN, with no atom moved, in PBE0, which has 25% exact exchange at every range, with the rest of exchange and correlation from PBE."], "structure": {"cell": {"a": 5.457, "b": 4.82, "c": 8.134, "beta": 107.05}, "sites": [["Li", "2a", 0.0593, 0, 0.3953], ["Li", "2a", 0.1959, 0.5099, 0.0068], ["H", "2a", 0.4719, 0.8927, 0.3149], ["H", "2a", 0.4931, 0.6348, 0.5485], ["S", "2a", 0.209, 0.0122, 0.7919], ["O", "2a", 0.0645, 0.124, 0.621], ["O", "2a", 0.1028, 0.1331, 0.9244], ["O", "2a", 0.1764, 0.7065, 0.79], ["O", "2a", 0.4138, 0.9645, 0.4088], ["O", "2a", 0.4811, 0.0869, 0.8287]], "relaxed_in": "r²SCAN", "starting_structure": "a measured one from the Crystallography Open Database"}, "values": {"band_gap_by_PBE0_in_eV": 8.47}, "notes_on_the_results": {"notes": ["Band gap (PBE0): 8.47 eV, direct, at Γ. r²SCAN's own gap is 6.48 eV, and direct."]}, "run_times": {"this_calculation": ["PBE0 single point with band energies (20 atoms, 24 k-points, bands at 4 k-points): 52 s on 16 vCPUs (AMD EPYC)."]}}